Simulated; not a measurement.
{"formula": "Gd2Mg3Ni2", "space_group": "Cmmm", "property": "Mössbauer parameters", "of": {"nucleus": "155Gd"}, "method": {"name": "r²SCAN", "program": "dft", "known_error": "In our tests its isomer shifts missed 17 measured ones by 0.02 mm/s on average, of a range of 0.7."}, "notes": ["The parameters are for atoms at rest. Velocities are for the γ ray of 86.5 keV. The coupling is eQVzz, for the ground level's tabulated quadrupole moment Q of +1270 mb (Stone, IAEA, INDC(NDS)-0833, 2021).", "The isomer shift is against a source in SmPd₃, from the density at the nucleus by a straight line that is fitted to the measured shifts of 17 sites. Thirteen of those sites are in closely related silicides, and none is in an oxide. In our tests on three metals, Vzz was 0.4 to 1.6 times the measured one.", "Spin–orbit coupling is left out, which can move the gradients at and beside Gd. In our tests it moved some heavy elements' by next to nothing, and Bi's in Bi₂Se₃ by over half.", "The gradients are those of the magnetic state, whose order, uneven filling of the orbitals or slight distortion can give a site a gradient or an asymmetry that the structure's symmetry forbids.", "The remaining notes are on the crystal's structure and ground state.", "r²SCAN can choose the wrong magnetic order in a metal."], "values": {"sites": {"Gd": {"isomer_shift_mm_per_s": 0.13, "quadrupole_coupling_mm_per_s": 1.52, "Vzz_1e21_V_per_m2": 3.46, "asymmetry": 0.55, "Vzz_axis": "along b"}}}, "structure": {"cell": {"a": 3.888, "b": 21.239, "c": 3.689}, "sites": [["Gd", "4i", 0, 0.1768, 0], ["Mg", "2a", 0, 0, 0], ["Mg", "4j", 0, 0.4202, 0.5], ["Ni", "4j", 0, 0.2867, 0.5]], "relaxed_in": "r²SCAN", "starting_structure": "a calculated one from the Open Quantum Materials Database"}, "ground_state": {"method": "r²SCAN", "program": "dft", "energy_above_hull_meV_per_atom": 5, "magnetic_order": "antiferromagnetic"}, "notes_on_the_results": {"notes": ["No hyperfine field is given, since in our tests at Eu and Gd its contact part was 3 to 8 times the whole measured field."]}, "run_times": {"this_property": ["r²SCAN single point with electric field gradients, 2 runs (14 atoms, spin-polarised): 34 s (320 k-points) and 68 s (756 k-points) on 16 vCPUs (AMD EPYC)."]}}